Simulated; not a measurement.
{"formula": "Ca2InGa3Al4", "space_group": "P-4m2", "property": "Bader charges", "method": {"name": "r²SCAN, with Bader's analysis of the density", "program": "our DFT code", "known_error": "In our tests on over 100 crystals, our DFT code's and VASP's mean charges of an element differed by 0.01 e in the median, and by about 0.3 e at most, in perchlorates, where our DFT code's match a calculation with all the electrons."}, "notes": ["Sites are numbered by element in the order of the structure's list, and are given only where an element's atoms differ by 0.05 e or more.", "A Bader charge is not an oxidation state: in a salt it's usually smaller, and in an alloy it also counts how the atoms share the space.", "Our own script averages the atoms' charges, and gives any maximum of the density on a bond between two like atoms of a non-metal or metalloid to those atoms.", "Electrons between the atoms, as in an electride, count as an atom's unless the density has a maximum there."], "structure": {"cell": {"a": 4.385, "c": 10.954}, "sites": [["Ca", "2g", 0, 0.5, 0.2549], ["In", "1a", 0, 0, 0], ["Ga", "1b", 0.5, 0.5, 0], ["Ga", "2g", 0, 0.5, 0.6315], ["Al", "1c", 0.5, 0.5, 0.5], ["Al", "1d", 0, 0, 0.5], ["Al", "2g", 0, 0.5, 0.8572]], "relaxed_in": "r²SCAN", "starting_structure": "a calculated one from the Alexandria database"}, "values": {"mean_charges_e": {"Ca": 1.39, "In": -1.05, "Ga": -1.8, "Al": 0.92}, "charges_of_unlike_sites_e": {"Ga1": -1.0, "Ga2": -2.2, "Al1": 1.02, "Al2": 1.01, "Al3": 0.82}, "mean_basin_volumes_Å3": {"Ca": 15.2, "In": 29.6, "Ga": 30.6, "Al": 14.7}}, "ground_state": {"method": "r²SCAN", "program": "our DFT code", "energy_above_hull_meV_per_atom": 73, "magnetic_order": "none"}, "run_times": {"this_property": ["Our DFT code, r²SCAN single point with Bader charges (10 atoms, 384 k-points): 42 s on 4 vCPUs (Intel Xeon)."]}}